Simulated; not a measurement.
{"formula": "La2Pt5Zn5", "space_group": "Pmmm", "property": "orbital make-up of the electronic states", "method": {"name": "r²SCAN, with Löwdin's projections of the states", "program": "our DFT code", "known_error": "In our tests on 61 crystals, our DFT code and VASP agreed within 0.05 eV on a centre and 1 point on a share nine times in ten, but another choice of orbitals often changes a share by 10 to 60% of itself, and typically moves a centre by 0.1 eV, or by 0.3 for an early metal's d and 0.7 for a metal's p."}, "notes": ["Our DFT code projects the states on free atoms' orbitals, made orthogonal by Löwdin's method, and our own script averages over energy, so counts and shares are approximate.", "A shell's centre is the mean energy of the middle 80% of its filled states, over all its element's atoms, and its marks are the means around their 10% and 90% points. Its count includes its share of the bonds, so a formally empty shell has one too.", "In our tests against measurement (in arXiv:1505.05245 and arXiv:2007.11150), r²SCAN put the d states of Zn and Cd 1.6 to 3.2 eV too high.", "Energies are from the Fermi level, and states are counted down to −12 eV, or −17 for La 5d and Zn 3d. A shell may have gaps between its marks, so its centre is a mean and needn't be a level. Weight in a distant band can pull a mark far out, and the centre too.", "Densities of states are of both spins, and are converged to about 5%, except beside narrow peaks and in dips. Those at the Fermi level are averaged over about 0.1 eV, so beside a steep edge they take in its tail.", "The d shell of La is wide enough to take in part of the neighbours' states, so its weight in the filled states and at the Fermi level can be too high.", "The f shell of La is empty in the free atom, so its count is mixed in from other states, and its weight in the filled states and at the Fermi level depends much on the projection.", "These states are calculated without spin–orbit coupling, which would split Pt 5d."], "caution": "Some of these results are doubtful; see the notes after them.", "structure": {"cell": {"a": 4.275, "b": 5.36, "c": 9.511}, "sites": [["La", "1a", 0, 0, 0], ["La", "1g", 0, 0.5, 0.5], ["Pt", "1d", 0.5, 0, 0.5], ["Pt", "2q", 0, 0, 0.3183], ["Pt", "2r", 0, 0.5, 0.168], ["Zn", "1f", 0.5, 0.5, 0], ["Zn", "4v", 0.5, 0.2479, 0.2507]], "relaxed_in": "r²SCAN", "starting_structure": "a calculated one from the Alexandria database"}, "values": {"filled_shells": {"La 5d": {"electrons_per_atom": 2.3, "centre_eV": -2.95, "lower_mark_eV": -6.5, "upper_mark_eV": -0.3}, "La 4f": {"electrons_per_atom": 0.2, "centre_eV": -2.46, "lower_mark_eV": -5.1, "upper_mark_eV": -0.4}, "Pt 5d": {"electrons_per_atom": 9.2, "centre_eV": -3.28, "lower_mark_eV": -5.3, "upper_mark_eV": -1.6}, "Zn 3d": {"electrons_per_atom": 10.0, "centre_eV": -7.5, "lower_mark_eV": -7.9, "upper_mark_eV": -6.9}}, "states_at_the_fermi_level_per_eV_per_atom": 0.42, "mean_states_per_eV_per_atom_in_ranges_from_the_fermi_level": {"−1.5 to 0 eV": 0.46, "−0.3 to 0 eV": 0.4, "0 to 0.3 eV": 0.45, "0 to 1.5 eV": 0.49}, "shares_at_the_fermi_level_percent": {"La 5d": 33, "Pt 5d": 19, "La 4f": 3, "Zn 3d": 1, "the rest": 43}, "states_at_the_fermi_level_per_eV_per_atom_of_its_element": {"La 5d": 0.84, "La 4f": 0.082, "Pt 5d": 0.19, "Zn 3d": 0.012}}, "ground_state": {"method": "r²SCAN", "program": "our DFT code", "energy_above_hull_meV_per_atom": 49, "magnetic_order": "none"}, "notes_on_the_results": {"notes": ["Within 1.5 eV of the Fermi level the density of states, per eV and atom and averaged over about 0.1 eV, is highest (0.92) at the lower end of that range. Within 1.5 eV of the Fermi level it is lowest (0.26) at −0.80 eV.", "The rest of the states lies in shells that aren't named, such as most elements' outer s, or in no orbital, as between the atoms. At the Fermi level it is so large that the named shells are a poor description. Most metals' empty p shells aren't projected on, so their neighbours' counts and shares take in part of that weight."]}, "run_times": {"this_property": ["Our DFT code, r²SCAN single point with density of states (12 atoms, 224 k-points, 1,260-point k-mesh for the density of states): 31 s on 16 vCPUs (AMD EPYC)."]}}